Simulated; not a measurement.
{"formula": "Eu6SeO12", "space_group": "R-3", "property": "Mössbauer parameters", "of": {"nucleus": "151Eu"}, "method": {"name": "r²SCAN", "program": "dft", "known_error": "In our tests its isomer shifts missed 26 measured ones by 1.3 mm/s on average, of a range of 14."}, "notes": ["The parameters are for atoms at rest. Velocities are for the γ ray of 21.54 keV. The coupling is eQVzz, for the ground level's tabulated quadrupole moment Q of +903 mb (Stone, IAEA, INDC(NDS)-0833, 2021).", "The isomer shift is against EuF₃, from the density at the nucleus by a straight line that is fitted to the measured shifts of 26 sites. It spreads the shifts of Eu(II) about half as widely again as they are measured. For Eu(III) it has held only in oxides and a fluoride. Beside Cl and Br, r²SCAN left that ion partly divalent, and its shift 4 mm/s too low. We haven't compared this nucleus's calculated couplings with measured ones.", "Spin–orbit coupling is left out, which can move the gradients at and beside Eu. In our tests it moved some heavy elements' by next to nothing, and Bi's in Bi₂Se₃ by over half.", "The gradients are those of the magnetic state, whose order, uneven filling of the orbitals or slight distortion can give a site a gradient or an asymmetry that the structure's symmetry forbids.", "The line was fitted to shifts from −13.6 to +0.8 mm/s, so one outside that range may be further off.", "The remaining notes are on the crystal's structure and ground state.", "r²SCAN puts Eu's filled 4f levels too high, which narrows the gap of a compound of divalent Eu or closes it, and its volume can be 5% too small. It also binds trivalent Eu too weakly, by about 0.6 eV for each Eu atom beyond its usual error, in our test against measurement.", "Beside the open 4f shell of trivalent Ce, Eu or Yb, the gap in r²SCAN usually opens at the 4f levels, and was 4 to 8 times too narrow in our tests on five oxides.", "r²SCAN can choose the wrong magnetic order, or give one to a crystal that really has none."], "caution": "The crystal's structure or ground state is in some doubt; see the notes after the results.", "structure": {"cell": {"a": 9.831, "c": 9.522}, "sites": [["Eu", "18f", 0.0488, 0.2573, 0.6515], ["Se", "3a", 0, 0, 0], ["O", "18f", 0.0338, 0.2282, 0.404], ["O", "18f", 0.0448, 0.1745, 0.8946]], "relaxed_in": "r²SCAN", "starting_structure": "a guess, made by putting other elements into another crystal's structure, and relaxing or resizing it with learned potentials"}, "values": {"sites": {"Eu": {"isomer_shift_mm_per_s": 1.0, "quadrupole_coupling_mm_per_s": null}}}, "ground_state": {"method": "r²SCAN", "program": "dft", "energy_above_hull_meV_per_atom": 1, "magnetic_order": "ferromagnetic"}, "notes_on_the_results": {"notes": ["At Eu the calculation gives a quadrupole coupling eQVzz of −14.23 mm/s, from Vzz = −11.3 at 28° to its shortest bond (to O) and η = 0.77, with Vzz in 10²¹ V/m².", "No quadrupole coupling is given as a value, since the f shell isn't half full, and this calculation can't be relied on for which of its orbitals are filled.", "No hyperfine field is given, since in our tests at Eu and Gd its contact part was 3 to 8 times the whole measured field.", "The remaining notes are on the crystal's structure and ground state.", "Its Eu has a moment of about 6 μB, which marks it as trivalent, or nearly so. The real trivalent ion has no moment in its ground state, since its orbital moment, which is left out here, cancels its spin. r²SCAN also puts its one empty majority-spin 4f level at or just above the Fermi level, which closes any real gap or makes it far too narrow."]}, "run_times": {"this_property": ["r²SCAN single point with electric field gradients (19 atoms, 192 k-points, spin-polarised): 50 s on 16 vCPUs (Intel Xeon)."]}}